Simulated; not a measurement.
{"formula": "Na3VP3O9N", "space_group": "P2_13", "property": "magnetic ground state among collinear orders", "method": {"name": "r²SCAN+U (U = 1 eV on V)", "program": "dft", "known_error": "On oxides and halides with a U in our tests, it told rightly whether a magnet has a net moment or is an antiferromagnet in 158 of 184, missed measured ordered moments by 0.3 μB on average, and gave an order to 10 of 11 that really have none. Its competing phases and elements may have used any of our builds. Put on one zero, their energies agreed within 0.13 meV per atom in nine of ten, but about one magnetic run in fifty ended in another state."}, "notes": ["The moments are spins alone, and a site's is that within a sphere whose radius is about 0.4 of its atom's shortest bond.", "In our tests on oxides, the gap in r²SCAN with a U missed measured ones by 0.5 eV on average, and was about as often too wide as too narrow."], "caution": "Some of these results are doubtful; see the notes after them.", "structure": {"cell": {"a": 9.423}, "sites": [["Na", "4a", 0.0088, 0.0088, 0.0088], ["Na", "4a", 0.392, 0.392, 0.392], ["Na", "4a", 0.8016, 0.8016, 0.8016], ["V", "4a", 0.5798, 0.5798, 0.5798], ["P", "12b", 0.0834, 0.245, 0.3325], ["O", "12b", 0.0002, 0.1113, 0.372], ["O", "12b", 0.0226, 0.8532, 0.2272], ["O", "12b", 0.0485, 0.8317, 0.8087], ["N", "4a", 0.1966, 0.1966, 0.1966]], "relaxed_in": "r²SCAN+U (U = 1 eV on V)", "starting_structure": "a measured one from the Crystallography Open Database"}, "values": {"magnetic_order": "ferromagnetic", "kind_of_order_is_decided_in_this_method": false, "net_moment_μB_per_formula_unit": 2.0, "magnetisation_T": 0.11, "site_moments_μB": {"V": 1.56}, "list_of_orders": [{"order": "parallel spins", "energy_meV_per_magnetic_atom": 0}, {"order": "spins opposed in 1/3 of the V–V pairs at 5.89 Å", "energy_meV_per_magnetic_atom": 0.2}, {"order": "spins opposed in half of the V–V pairs at 5.89 Å", "energy_meV_per_magnetic_atom": 0.3}, {"order": "spins opposed in 2/3 of the V–V pairs at 5.89 Å", "energy_meV_per_magnetic_atom": 0.3}]}, "ground_state": {"method": "r²SCAN+U", "program": "dft", "energy_above_hull_meV_per_atom": 0}, "notes_on_the_results": {"notes": ["By their coarse meshes of k-points, the list's energies can be several meV off.", "The lowest orders that were compared lie within 1 meV per magnetic atom of each other, so in this method the crystal would order only below about 10 K, if at all, unless other pairs of spins couple more strongly.", "The magnetic order is undecided, since the lowest states are too close to rank with confidence. One of them has opposed spins and no net moment, and the values are for another.", "This is the lowest state found from five collinear starts. The list's distances and energies, per V, are from rougher runs with fewer k-points, on the structure relaxed from parallel spins. The gap depends on the order: in r²SCAN+U and on the same k-points, another state, with opposed spins and no net moment, has a gap that is 0.07 eV wider. The list leaves out the state without moments, which lies at +2148.", "The electrons with a U may settle in several states, and this is the lowest that a search found in this cell."]}}